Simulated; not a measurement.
{"formula": "Ca3Cm2Sb3O14", "space_group": "P-1", "property": "magnetic ground state among collinear orders", "method": {"name": "r²SCAN", "program": "dft", "known_error": "On compounds of Ce, Yb and the actinides in our tests, it told rightly whether a magnet has a net moment or is an antiferromagnet in 29 of 41, and gave moments to 30 of 43 that have no magnetic order."}, "notes": ["The moments are spins alone, and a site's is that within a sphere whose radius is about 0.4 of its atom's shortest bond.", "A label such as Cm1 counts that element's sites, in the structure's order.", "The values with spin–orbit coupling rest on a further run, with no atom moved and the spins started along c. All the others leave it out.", "The polarisation is averaged over about 0.1 eV.", "Nearly all the compounds of Cm from which the hull is built are copies of like elements' compounds, so a missing competing phase is likelier than usual.", "A partly filled 5f shell has several states in r²SCAN, and a calculation can end in one that is up to 0.1 eV per atom above the lowest, with another gap and another ranking of the magnetic orders. An order of the 5f electrons can distort a crystal far more here than it really does: in our tests it strained a cubic one by 3.5%.", "The moments on curium are the spins alone, without the orbital moment, which opposes the spin and is usually as large or larger. The real moments on curium, and their order, may be quite different, or they may vanish.", "r²SCAN can choose the wrong magnetic order in a metal."], "caution": "Some of these results are doubtful; see the notes after them.", "values": {"magnetic_order": "ferromagnetic", "kind_of_order_is_decided_in_this_method": false, "net_moment_μB_per_formula_unit": 13.0, "magnetisation_T": 0.52, "site_moments_μB": {"Cm1": 5.7, "Cm2": 6.35, "O7": -0.14}, "spin_polarisation_at_fermi_level_percent": 100, "whole_band_gap_of_the_insulating_spin_eV": 3.31, "with_spin_orbit": {"sizes_of_spin_moments_μB": {"Cm": {"from": 5.48, "to": 6.14}}, "net_spin_moment_μB_per_formula_unit": 12.65}, "without_it_on_the_same_k_points": {"sizes_of_spin_moments_μB": {"Cm": {"from": 5.7, "to": 6.35}}, "net_spin_moment_μB_per_formula_unit": 13.0}, "list_of_orders": [{"order": "parallel spins", "energy_meV_per_magnetic_atom": 0}, {"order": "spins opposed in none of the Cm–Cm pairs at 3.72 Å, none at 6.42 Å, all at 6.48 Å and all at 7.36 Å", "energy_meV_per_magnetic_atom": 2.2}, {"order": "spins opposed in none of the Cm–Cm pairs at 3.72 Å, all at 6.42 Å, all at 6.48 Å and none at 7.36 Å", "energy_meV_per_magnetic_atom": 6.0}, {"order": "spins opposed in none of the Cm–Cm pairs at 3.72 Å, all at 6.42 Å, none at 6.48 Å and all at 7.36 Å", "energy_meV_per_magnetic_atom": 7.6}, {"order": "spins opposed in all of the Cm–Cm pairs at 3.72 Å, all at 6.42 Å, all at 6.48 Å and none at 7.36 Å", "energy_meV_per_magnetic_atom": 60}]}, "structure": {"cell": {"a": 7.379, "b": 7.406, "c": 7.435, "alpha": 60.22, "beta": 60.77, "gamma": 60.55}, "sites": [["Ca", "1a", 0, 0, 0], ["Ca", "1d", 0.5, 0, 0], ["Ca", "1g", 0, 0.5, 0.5], ["Cm", "1e", 0.5, 0.5, 0], ["Cm", "1f", 0.5, 0, 0.5], ["Sb", "1b", 0, 0, 0.5], ["Sb", "1c", 0, 0.5, 0], ["Sb", "1h", 0.5, 0.5, 0.5], ["O", "2i", 0.0912, 0.1858, 0.1863], ["O", "2i", 0.1021, 0.1259, 0.5957], ["O", "2i", 0.1055, 0.593, 0.1248], ["O", "2i", 0.3145, 0.4087, 0.812], ["O", "2i", 0.3178, 0.8156, 0.4108], ["O", "2i", 0.3738, 0.4039, 0.398], ["O", "2i", 0.3925, 0.8517, 0.8823]], "relaxed_in": "r²SCAN", "starting_structure": "a guess, made by putting other elements into another crystal's structure, with its cell estimated from like compounds, by learned potentials and a fit to DFT's volumes"}, "ground_state": {"method": "r²SCAN", "program": "dft", "energy_above_hull_meV_per_atom": 0}, "notes_on_the_results": {"notes": ["By their coarse meshes of k-points, the list's energies can be several meV off.", "The crystal's relaxation began in space group C2/m with 22 atoms in the primitive cell, and didn't keep that symmetry.", "The magnetic order is undecided, since an order that lay near or below parallel spins in rougher runs has no final run on this structure. The values are for the lowest that has one.", "This is the lowest state found from 11 collinear starts. The list's distances and energies, per Cm, are from rougher runs with fewer k-points, on the structure to which parallel spins first relaxed. With the full k-points, and relaxed only where that promised a gain, the best other state of short period lies 14.5 meV per Cm higher. An order that turns over less often, as with two layers up and two down, or unevenly, as with one spin in four, lies closer to parallel spins, at +10.8 meV per Cm with the full k-points, but isn't counted as the best other state. The list leaves out further states, from +27 up.", "Parallel spins gain 12.8 meV per Cm by a distortion that changes the crystal's symmetry, to which an opposed order led. Much of that gain may come from another filling of the f orbitals, and not from the atoms' moves.", "Another order, which lay 2.2 meV per Cm above parallel spins in the rougher runs, has no final run on this state's structure. So their lead may be smaller.", "It is a half-metal, with its gap in the minority spin. r²SCAN puts the filled 5f levels of curium too high and the empty ones too low, which can close a gap, and then makes its magnetic order and spin polarisation unreliable. Such salts are usually insulators, so the real crystal may well have a gap.", "Spin–orbit coupling takes the ground state's density of states at the Fermi level from 0.05 to 0.14 per eV per atom."]}}